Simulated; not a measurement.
{"formula": "BaCuF4", "space_group": "I4/mcm", "property": "Bader charges", "method": {"name": "r²SCAN+U (U = 3 eV on Cu), with Bader's analysis of the density", "program": "our DFT code", "known_error": "In our tests on over 100 crystals, our DFT code's and VASP's mean charges of an element differed by 0.01 e in the median, and by about 0.3 e at most, in perchlorates, where our DFT code's match a calculation with all the electrons."}, "notes": ["A Bader charge is not an oxidation state: in a salt it's usually smaller, and in an alloy it also counts how the atoms share the space.", "Our own script averages the atoms' charges, and gives any maximum of the density on a bond between two like atoms of a non-metal or metalloid to those atoms.", "The remaining notes are on the crystal's structure and ground state.", "In our tests on five chlorides and bromides, the gap in r²SCAN with a U was up to 1.5 eV too narrow. We have tested no fluoride, whose gap may be several eV too narrow.", "r²SCAN+U can choose the wrong magnetic order, or give one to a crystal that really has none."], "caution": "The crystal's structure or ground state is in some doubt; see the notes after the results.", "structure": {"cell": {"a": 5.977, "c": 10.983}, "sites": [["Ba", "4a", 0, 0, 0.25], ["Cu", "4d", 0, 0.5, 0], ["F", "16l", 0.1604, 0.6604, 0.1199]], "relaxed_in": "r²SCAN+U (U = 3 eV on Cu)", "starting_structure": "a calculated one from the Alexandria database"}, "values": {"mean_charges_e": {"Ba": 1.74, "Cu": 1.39, "F": -0.78}, "mean_basin_volumes_Å3": {"Ba": 23.5, "Cu": 11.7, "F": 15.4}}, "ground_state": {"method": "r²SCAN+U", "program": "our DFT code", "energy_above_hull_meV_per_atom": 28, "magnetic_order": "antiferromagnetic", "kind_of_order_is_decided_in_this_method": false}, "notes_on_the_results": {"notes": ["The remaining notes are on the crystal's structure and ground state.", "The crystal lies 28 meV per atom above another structure of this formula, a measured one (COD 1534092) in space group Cmc2_1.", "The magnetic order is undecided, since the lowest states are too close to rank with confidence.", "The gap depends on the order: in r²SCAN+U and on the same k-points, another state, with a net moment of 1.0 μB per formula unit, has a gap that is 0.13 eV narrower."]}, "run_times": {"this_property": ["Our DFT code, r²SCAN+U single point with Bader charges (24 atoms, 100 k-points, spin-polarised): 26 s on 16 vCPUs (AMD EPYC)."]}}